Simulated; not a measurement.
{"formula": "CaIn5Al", "space_group": "P4/mmm", "property": "relaxed structure and formation energy", "method": {"name": "r²SCAN", "program": "dft", "known_error": "On alloys and other crystals with few anions or none in our tests, it missed measured formation enthalpies by 0.05 eV per atom and volumes by 1.5% on average. Its competing phases and elements may have used any of our builds. Put on one zero, their energies agreed within 0.13 meV per atom in nine of ten, but about one magnetic run in fifty ended in another state."}, "notes": ["A learned potential took the relaxation's first steps, and DFT finished it. No distortion of lower symmetry was looked for, except any that an order of spins or orbitals brings, so the crystal may be unstable against one.", "The hull is built from a list of measured and predicted phases of these elements, in the same method. Most of those were relaxed by a learned potential and then loosely by DFT, which in a few left the potential's cell as it was.", "The states at the Fermi level are averaged over about 0.1 eV.", "A label such as In1 counts that element's sites, in the structure's order.", "The formation energy is relative to fcc Ca, tetragonal In and fcc Al.", "Our list of phases has no other structure of this formula, so none was compared."], "values": {"formation_energy_eV_per_atom": -0.2, "energy_above_hull_meV_per_atom": 63, "cohesive_energy_eV_per_atom": 2.72, "band_gap_eV": 0.0, "states_at_fermi_level_per_eV_per_atom": 0.36, "unenhanced_sommerfeld_coefficient_mJ_per_K2_per_mol_of_atoms": 0.84, "density_g_per_cm3": 5.94, "volume_Å3_per_atom": 25.59, "magnetic_order": "none", "dimensions_of_bonding": 3, "is_polar": false, "nearest_neighbours_Å": {"In–Al": 2.89, "In–In": 3.14, "Ca–In": 3.29}, "neighbours": {"Ca": "12 In (8 at 3.29 and 4 at 3.44 Å)", "In1": "8 In at 3.29 Å and 4 Ca at 3.44 Å [cuboctahedron]", "In2": "2 Al at 2.89 Å, 7 In (1 at 3.14, 2 at 3.29 and 4 at 3.44 Å) and 2 Ca at 3.29 Å", "Al": "8 In at 2.89 Å [cube]"}, "shortest_distances_of_other_pairs_Å": {"Ca–Al": 3.79}, "lowest_mixture_of_other_formulas": [{"formula": "CaIn2", "space_group": "P6_3/mmc", "share_of_atoms": 0.429, "formation_energy_eV_per_atom": -0.594, "structure_is_from": "the Materials Project"}, {"formula": "In", "space_group": "Cmce", "share_of_atoms": 0.429, "formation_energy_eV_per_atom": -0.019, "lies_below_the_elements_reference": true, "structure_is_by_analogy": true}, {"formula": "Al", "share_of_atoms": 0.143}], "energy_above_that_mixture_meV_per_atom": 63}, "structure": {"cell": {"a": 4.864, "c": 7.571}, "sites": [["Ca", "1a", 0, 0, 0], ["In", "1c", 0.5, 0.5, 0], ["In", "4i", 0, 0.5, 0.2927], ["Al", "1b", 0, 0, 0.5]], "relaxed_in": "r²SCAN", "before_relaxation": {"source": "a calculated one from the Alexandria database", "space_group": "P4/mmm", "cell": {"a": 4.906, "c": 7.632}, "sites": [["Ca", "1a", 0, 0, 0], ["In", "1c", 0.5, 0.5, 0], ["In", "4i", 0, 0.5, 0.2921], ["Al", "1b", 0, 0, 0.5]]}}, "notes_on_the_results": {"notes": ["No moments survive from a start with parallel spins."]}, "run_times": {"relaxation_and_ground_state": ["The learned potential PET-MAD, first guess at the structure, which DFT may not use (7 atoms): 17 s on 4 vCPUs (AMD EPYC).", "r²SCAN single point, 4 runs (7 atoms): from 8 s (245 k-points, light settings) to 14 s (490 k-points) on 4 vCPUs (AMD EPYC), summing to 44 s.", "r²SCAN relaxation (7 atoms, 216 k-points, 4 steps): 15 s on 4 vCPUs (AMD EPYC).", "r²SCAN relaxation (7 atoms, 490 k-points, 5 steps): 10 s on 16 vCPUs (AMD EPYC).", "r²SCAN single point with band energies (7 atoms, 256 k-points, bands at 148 k-points): 14 s on 4 vCPUs (AMD EPYC).", "Together these used 8.7 vCPU-minutes."]}}